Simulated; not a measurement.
{"formula": "Mn2Pt9Sn", "space_group": "P4/mmm", "property": "relaxed structure and formation energy", "method": {"name": "r²SCAN", "program": "our DFT code", "known_error": "On magnetic metals in our tests, it missed measured formation enthalpies by 0.08 eV per atom and volumes by 2% on average. Its competing phases and elements may have used any of our builds. Put on one zero, their energies agreed within 0.13 meV per atom in nine of ten, but about one magnetic run in fifty ended in another state."}, "notes": ["A learned potential took the relaxation's first steps, and DFT finished it. No distortion of lower symmetry was looked for, except any that an order of spins or orbitals brings, so the crystal may be unstable against one.", "The values with spin–orbit coupling rest on a further run, with no atom moved and the spins started along c. All the others leave it out. In our tests on six compounds, our DFT code and VASP differed by 0.01 eV per atom on average in the coupling's effect on the formation energy.", "The hull is built from a list of measured and predicted phases of these elements, in the same method. Most of those were relaxed by a learned potential and then loosely by DFT, which in a few left the potential's cell as it was.", "In our tests the cohesive energies of 22 transition metals missed by 0.4 eV per atom on average, and a compound carries its elements' errors in proportion.", "The states at the Fermi level are averaged over about 0.1 eV.", "A label such as Pt1 counts that element's sites, in the structure's order.", "The formation energy is relative to antiferromagnetic δ-Mn (lower in r²SCAN than its usual form), fcc Pt and grey Sn.", "Our list of phases has no other structure of this formula, so none was compared.", "r²SCAN puts grey tin, the reference for Sn, about 0.1 eV per atom too far below white tin, the metal (against the real difference in Mehl et al., arXiv:2010.07168). So a metal's formation energy can be about 0.1 eV too high for each Sn atom, as our fit to measured intermetallics also finds, with a wide scatter. That changes its energy above the hull only where elemental Sn is a competing phase.", "r²SCAN can give a metal moments that are too large, or that the real one lacks, and can choose the wrong order."], "values": {"formation_energy_eV_per_atom": -0.464, "energy_above_hull_meV_per_atom": 10, "cohesive_energy_eV_per_atom": 5.53, "band_gap_eV": 0.0, "states_at_fermi_level_per_eV_per_atom": 0.7, "unenhanced_sommerfeld_coefficient_mJ_per_K2_per_mol_of_atoms": 1.64, "density_g_per_cm3": 17.81, "volume_Å3_per_atom": 15.42, "magnetic_order": "ferromagnetic", "kind_of_order_is_decided_in_this_method": true, "net_moment_μB_per_formula_unit": 9.49, "formation_energy_with_spin_orbit_eV_per_atom": -0.436, "band_gap_with_spin_orbit_eV": 0.0, "states_at_fermi_level_with_spin_orbit_per_eV_per_atom": 0.7, "dimensions_of_bonding": 3, "is_polar": false, "nearest_neighbours_Å": {"Mn–Pt": 2.76, "Pt–Pt": 2.76, "Pt–Sn": 2.79}, "neighbours": {"Mn": "12 Pt (4 at 2.76, 4 at 2.77 and 4 at 2.79 Å) [cuboctahedron]", "Pt1": "4 Sn at 2.79 Å and 8 Pt at 2.85 Å [cuboctahedron]", "Pt2": "4 Mn at 2.76 Å and 8 Pt (4 at 2.77 and 4 at 2.79 Å) [cuboctahedron]", "Pt3": "8 Pt (4 at 2.76 and 4 at 2.77 Å) and 4 Mn at 2.79 Å [cuboctahedron]", "Pt4": "8 Pt (2 at 2.76, 4 at 2.79 and 2 at 2.85 Å), 2 Mn at 2.77 Å and 2 Sn at 2.85 Å [cuboctahedron]", "Sn": "12 Pt (4 at 2.79 and 8 at 2.85 Å) [cuboctahedron]"}, "shortest_distances_of_other_pairs_Å": {"Mn–Mn": 3.85, "Sn–Sn": 3.95}, "lowest_mixture_of_other_formulas": [{"formula": "MnPt3", "space_group": "Pm-3m", "share_of_atoms": 0.667, "formation_energy_eV_per_atom": -0.515, "structure_is_from": "the Materials Project"}, {"formula": "Pt3Sn", "space_group": "Pm-3m", "share_of_atoms": 0.333, "formation_energy_eV_per_atom": -0.393, "structure_is_from": "the Materials Project"}], "energy_above_that_mixture_meV_per_atom": 10}, "structure": {"cell": {"a": 3.951, "c": 11.849}, "sites": [["Mn", "2g", 0, 0, 0.3376], ["Pt", "1c", 0.5, 0.5, 0], ["Pt", "2e", 0, 0.5, 0.5], ["Pt", "2h", 0.5, 0.5, 0.3363], ["Pt", "4i", 0, 0.5, 0.1739], ["Sn", "1a", 0, 0, 0]], "relaxed_in": "r²SCAN", "before_relaxation": {"source": "a calculated one from the Alexandria database", "space_group": "P4/mmm", "cell": {"a": 3.977, "c": 11.909}, "sites": [["Mn", "2g", 0, 0, 0.338], ["Pt", "1c", 0.5, 0.5, 0], ["Pt", "2e", 0, 0.5, 0.5], ["Pt", "2h", 0.5, 0.5, 0.3371], ["Pt", "4i", 0, 0.5, 0.1757], ["Sn", "1a", 0, 0, 0]]}}, "notes_on_the_results": {"notes": ["The relaxed crystal is itself among the listed phases, one from Alexandria."]}, "run_times": {"relaxation_and_ground_state": ["The learned potential PET-OMat, first guess at the structure, which DFT may not use (12 atoms): 10 s on 4 vCPUs (AMD EPYC).", "Our DFT code, r²SCAN single point, 3 runs (12 atoms, spin-polarised): from 11 s (50 k-points) to 29 s (256 k-points, light settings) on 4 vCPUs (AMD EPYC), summing to 59 s.", "Our DFT code, r²SCAN single point, 14 runs (spin-polarised): from 14 s (24 atoms, 128 k-points, light settings) to 67 s (48 atoms, 64 k-points, light settings) on 16 vCPUs (AMD EPYC), summing to 6.3 min.", "Our DFT code, r²SCAN relaxation (12 atoms, 196 k-points, spin-polarised, 5 steps): 13 s on 16 vCPUs (AMD EPYC).", "Our DFT code, r²SCAN single point with band energies (12 atoms, 648 k-points, bands at 126 k-points, spin-polarised): 34 s on 16 vCPUs (AMD EPYC).", "Our DFT code, r²SCAN single point with density of states (12 atoms, 128 k-points, 1,024-point k-mesh for the density of states, spin-polarised): 19 s on 16 vCPUs (AMD EPYC).", "Our DFT code, r²SCAN+SOC single point with density of states (12 atoms, 128 k-points, 1,024-point k-mesh for the density of states): 52 s on 16 vCPUs (AMD EPYC).", "Together these used 2.3 vCPU-hours."]}}